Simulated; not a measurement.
{"material": "amorphous SiO₂/largely crystalline HfO₂ with an oxide layer of 75% Ac and 25% Pb", "family": "dipole layers between amorphous silica and largely crystalline hafnia", "design": {"dopant": "Pb", "codopant": "Ac", "share": 75}, "added_cations_1e14_per_cm2": {"Ac": 5.44, "Pb": 1.81}, "method": "Learned potentials made this structure. NEP89 quenched the two films, and PET-MAD relaxed them, and then, with every mass set to 25 u, melted the middle of the stack at 5000 K, held it at 3200 K for 4.5 ps, cooled it to 1400 K in 9 ps and then to 100 K, and relaxed it. r²SCAN at 500 eV (PAW, Γ point, dipole correction) then relaxed it for up to 12 steps, towards 0.12 eV/Å. Atoms tagged 0 stayed where the potentials put them, and those tagged 2 moved as one body. The undoped stacks' and crystalline oxides' values were calculated beforehand in the DFT code, with the same PAW files. A threshold shift is the vacuum step of a blank, which is the same stack with a layer of HfO₂, less this stack's.", "check_against_measurements": "This method missed its check: for six elements, differences between mean shifts were 0.32 V off, where 0.25 was allowed and predicting no change gives 0.44. That supports a large change's direction, and not its size. The other quantities are unchecked. No measured shift was compared for Ac. No measured shift was compared for Pb.", "limits": "There is no silicon channel, gate metal or fixed charge, and the layer was put at the interface by hand. The potentials have no explicit long-range electrostatics. PET-MAD's energies favour large dipoles more than r²SCAN's do, so it probably exaggerates differences between layers. The slab's free faces can set its gap. The melt's height is fixed by an assumed volume for each oxide, which the added thickness mostly repeats.", "note": "This is one small glass. Its step scatters from glass to glass by 0.6 to 1.2 V, depending on the layer, so only the mean of many is a prediction. A state's shares are as the DFT code divides it among the atoms, and another division would give other shares.", "zero_of_the_shifts": "The blank only adds HfO₂ to HfO₂, which should shift nothing, yet its vacuum step lies 0.26 ± 0.05 V from that of the stack with no layer, for an unknown cause. So the zero of these shifts is unsure by about that much, and those from the blank were mostly more negative than the measured ones.", "threshold_shift_of_all_cells_V": {"mean": -0.815, "standard_error": 0.072, "cells": 127, "mean_from_the_stack_with_no_layer": -0.549}, "r2SCAN": {"vacuum_step_hafnia_less_silica_eV": -1.521, "slab_gap_eV": 3.404, "highest_filled_state_shares": {"Si": 0.03, "O": 0.93, "Hf": 0.0, "Ac": 0.04, "Pb": 0.0}, "lowest_empty_state_shares": {"Si": 0.0, "O": 0.47, "Hf": 0.53, "Ac": 0.0, "Pb": 0.0}, "threshold_shift_V": 0.36, "largest_force_left_eV_per_angstrom": 0.063, "dopants": {"Ac": {"effective_coordination_number": 5.39, "oxygen_bond_angstrom": 2.514, "share_of_its_oxygens_on_Si": 0.5, "share_of_its_oxygens_on_Hf": 0.5}, "Pb": {"effective_coordination_number": 5.09, "oxygen_bond_angstrom": 2.538, "share_of_its_oxygens_on_Si": 0.91, "share_of_its_oxygens_on_Hf": 0.27}}, "Si_O_Si_bridges": 40, "oxygens_on_one_Si": 16, "O_O_bonds": 0}, "structure_from_the_learned_potentials": {"cell_angstrom": [10.5, 10.5, 30.0], "elements": "Si Si O O Si O Si O Si Si O O O O O O Si O O Si O O Si O O O O O Si O O O O Si O O Si Si O O Si O Si Si O O Si Si O O O O O O Si O O O O O O O Si O O Si O Si Si O O Si O O O O O O Hf O Hf O O O Hf O O O O O O O Hf O O Hf O O O Hf O Hf Hf Hf Hf O Hf O Hf Hf O Hf O O O O O Hf O O Hf Hf O O Hf Hf O O O O O O O O O Hf Hf O O O Hf O Hf Hf Ac O O Ac Pb O O O O O O O Ac Ac Ac O Pb Ac O", "tags": "0101000011100001110111100100111111100110000111000101011000111001111011102221111221112111112212221111212212212112212121122121211112111222112111121111111111111111111", "positions_angstrom": [[4.026, 0.804, 6.093], [5.49, 5.621, 15.463], [7.85, 9.579, 5.247], [8.044, 6.624, 9.802], [6.425, 9.243, 6.004], [7.815, 1.216, 8.46], [9.622, 6.257, 5.922], [5.628, 2.714, 8.74], [4.024, 0.105, 12.142], [2.782, 2.545, 10.826], [2.498, 10.041, 12.599], [0.784, 2.546, 5.402], [5.471, 4.987, 5.453], [0.204, 5.222, 5.222], [9.85, 6.064, 7.541], [5.574, 7.666, 9.54], [7.028, 2.191, 9.51], [1.836, 9.459, 9.035], [6.724, 6.075, 7.514], [6.553, 6.415, 9.109], [10.269, 5.076, 9.883], [3.575, 3.76, 10.11], [10.254, 5.846, 13.395], [9.876, 7.841, 5.575], [8.093, 5.905, 5.412], [5.1, 0.007, 13.338], [2.8, 4.302, 5.341], [1.184, 4.244, 7.414], [9.519, 6.513, 10.468], [4.45, 9.76, 10.822], [1.587, 6.524, 8.664], [2.154, 1.636, 9.606], [9.763, 4.409, 14.019], [4.752, 4.04, 9.028], [5.708, 5.159, 9.693], [3.598, 0.368, 7.626], [8.024, 10.09, 8.37], [0.127, 8.105, 15.485], [1.318, 5.758, 13.1], [4.524, 2.376, 5.937], [1.084, 0.961, 5.705], [5.212, 10.276, 5.62], [9.383, 9.387, 5.816], [8.07, 0.077, 11.164], [9.867, 7.036, 14.451], [3.852, 1.685, 11.734], [1.238, 4.073, 5.803], [2.177, 0.593, 8.415], [4.113, 4.438, 7.594], [0.439, 1.053, 14.059], [6.049, 7.687, 5.606], [2.969, 7.633, 10.564], [2.629, 0.649, 5.224], [8.133, 9.55, 9.879], [4.571, 8.127, 10.742], [6.734, 9.429, 7.607], [9.28, 9.691, 7.422], [1.032, 0.646, 7.293], [7.978, 3.368, 10.004], [2.888, 0.897, 14.654], [0.135, 7.705, 10.333], [10.432, 10.447, 5.123], [4.257, 4.004, 6.036], [5.064, 7.626, 12.21], [10.383, 3.248, 17.057], [1.639, 7.915, 9.571], [6.826, 1.183, 10.847], [0.467, 5.274, 8.434], [1.676, 0.009, 13.972], [7.786, 9.739, 12.494], [1.578, 3.025, 11.741], [6.55, 6.152, 5.92], [5.404, 9.817, 24.065], [7.869, 8.398, 22.722], [2.854, 9.941, 24.178], [5.111, 1.856, 16.474], [1.207, 8.993, 14.541], [0.029, 1.177, 22.05], [1.096, 6.696, 18.6], [10.377, 9.968, 24.221], [9.705, 1.394, 23.868], [2.884, 1.228, 18.715], [0.175, 8.238, 22.195], [4.944, 4.431, 14.529], [9.472, 4.732, 23.735], [0.12, 8.504, 18.984], [5.852, 1.571, 18.808], [9.452, 9.0, 16.067], [4.843, 3.674, 19.466], [0.077, 4.868, 22.047], [2.965, 6.598, 24.106], [7.893, 4.546, 22.551], [9.006, 1.291, 20.133], [0.469, 3.057, 24.014], [8.338, 6.424, 24.196], [6.625, 10.002, 22.495], [4.589, 6.817, 19.407], [10.244, 3.26, 19.861], [2.631, 3.066, 20.522], [6.321, 0.107, 17.416], [5.433, 1.342, 22.259], [3.686, 8.454, 20.405], [4.108, 8.28, 23.616], [1.798, 3.053, 22.489], [1.308, 2.984, 18.519], [2.621, 8.307, 22.202], [1.51, 10.004, 22.572], [2.368, 2.773, 16.698], [4.16, 1.094, 23.869], [4.328, 1.604, 20.13], [2.144, 6.662, 20.464], [9.53, 8.073, 23.773], [0.278, 6.484, 24.077], [9.818, 5.922, 18.934], [2.699, 4.845, 22.261], [2.821, 8.319, 18.409], [5.686, 1.784, 24.876], [3.619, 5.023, 20.248], [5.244, 8.304, 21.891], [8.556, 3.004, 24.577], [6.834, 6.372, 22.678], [8.735, 4.529, 20.344], [7.944, 0.914, 23.147], [2.161, 4.896, 18.626], [4.228, 4.981, 23.77], [4.649, 7.748, 17.497], [2.066, 9.88, 20.589], [1.472, 10.447, 16.772], [8.178, 0.472, 18.299], [3.385, 3.058, 23.939], [7.924, 10.211, 20.81], [6.472, 8.525, 17.837], [4.48, 9.73, 16.878], [5.457, 6.81, 24.052], [2.638, 1.189, 22.347], [1.592, 6.508, 22.507], [3.23, 0.991, 16.626], [0.17, 1.038, 18.863], [5.917, 4.337, 24.556], [4.708, 10.106, 20.056], [6.096, 3.443, 17.819], [6.971, 6.177, 15.095], [1.408, 9.982, 18.714], [6.746, 2.851, 23.637], [9.593, 0.946, 16.305], [7.741, 6.37, 20.817], [7.875, 2.718, 20.759], [5.98, 2.178, 14.321], [2.94, 7.322, 13.367], [7.673, 4.344, 18.602], [0.835, 7.088, 16.569], [5.395, 5.243, 17.07], [9.428, 0.909, 11.273], [5.12, 5.217, 21.957], [7.392, 3.149, 16.147], [4.574, 7.056, 15.555], [9.68, 3.108, 11.589], [8.905, 5.0, 16.453], [6.676, 8.616, 14.059], [9.338, 6.103, 12.039], [1.716, 3.286, 14.453], [8.291, 8.219, 19.491], [7.116, 0.22, 15.592]]}, "structure_after_r2SCAN": {"cell_angstrom": [10.5, 10.5, 30.0], "elements": "Si Si O O Si O Si O Si Si O O O O O O Si O O Si O O Si O O O O O Si O O O O Si O O Si Si O O Si O Si Si O O Si Si O O O O O O Si O O O O O O O Si O O Si O Si Si O O Si O O O O O O Hf O Hf O O O Hf O O O O O O O Hf O O Hf O O O Hf O Hf Hf Hf Hf O Hf O Hf Hf O Hf O O O O O Hf O O Hf Hf O O Hf Hf O O O O O O O O O Hf Hf O O O Hf O Hf Hf Ac O O Ac Pb O O O O O O O Ac Ac Ac O Pb Ac O", "tags": "0101000011100001110111100100111111100110000111000101011000111001111011102221111221112111112212221111212212212112212121122121211112111222112111121111111111111111111", "positions_angstrom": [[4.026, 0.804, 6.093], [4.793, 5.731, 15.266], [7.85, 9.579, 5.247], [7.99, 6.688, 9.709], [6.425, 9.243, 6.004], [7.815, 1.216, 8.46], [9.622, 6.257, 5.922], [5.628, 2.714, 8.74], [3.694, 0.099, 12.041], [2.734, 2.616, 10.78], [2.088, 10.218, 12.362], [0.784, 2.546, 5.402], [5.471, 4.987, 5.453], [0.204, 5.222, 5.222], [9.85, 6.064, 7.541], [5.477, 7.69, 9.492], [7.026, 2.195, 9.51], [1.808, 9.468, 9.004], [6.724, 6.075, 7.514], [6.496, 6.455, 9.085], [10.234, 5.076, 9.854], [3.582, 3.796, 10.094], [9.895, 5.968, 13.356], [9.876, 7.841, 5.575], [8.093, 5.905, 5.412], [4.66, -0.105, 13.307], [2.8, 4.302, 5.341], [1.184, 4.244, 7.414], [9.451, 6.513, 10.363], [4.216, 9.765, 10.749], [1.572, 6.534, 8.611], [2.142, 1.666, 9.58], [9.393, 4.554, 13.966], [4.768, 4.047, 9.02], [5.69, 5.186, 9.689], [3.598, 0.368, 7.626], [8.024, 10.09, 8.37], [-0.404, 8.333, 15.212], [1.0, 5.972, 13.293], [4.524, 2.376, 5.937], [1.084, 0.961, 5.705], [5.212, 10.276, 5.62], [9.383, 9.387, 5.816], [8.01, 0.075, 11.129], [9.312, 7.233, 14.22], [3.762, 1.714, 11.702], [1.238, 4.073, 5.803], [2.177, 0.593, 8.415], [4.113, 4.438, 7.594], [-0.104, 1.189, 13.724], [6.049, 7.687, 5.606], [2.867, 7.61, 10.521], [2.629, 0.649, 5.224], [8.044, 9.516, 9.867], [4.459, 8.134, 10.691], [6.734, 9.429, 7.607], [9.28, 9.691, 7.422], [1.032, 0.646, 7.293], [7.929, 3.388, 10.035], [2.375, 1.086, 14.418], [0.073, 7.706, 10.253], [10.432, 10.447, 5.123], [4.257, 4.004, 6.036], [4.93, 7.649, 12.152], [9.742, 3.409, 16.892], [1.574, 7.923, 9.512], [6.766, 1.19, 10.83], [0.467, 5.274, 8.434], [1.166, 0.213, 13.691], [7.687, 9.829, 12.496], [1.564, 3.168, 11.691], [6.55, 6.152, 5.92], [4.599, 10.017, 23.794], [7.064, 8.598, 22.451], [2.049, 10.141, 23.907], [4.513, 1.972, 16.241], [0.734, 9.168, 14.286], [-0.766, 1.367, 21.796], [0.391, 6.907, 18.342], [9.572, 10.169, 23.95], [8.9, 1.594, 23.597], [2.215, 1.346, 18.496], [-0.643, 8.427, 21.918], [4.127, 4.575, 14.331], [8.668, 4.932, 23.464], [-0.568, 8.705, 18.716], [5.171, 1.702, 18.604], [8.873, 9.215, 15.725], [4.134, 3.846, 19.192], [-0.739, 5.104, 21.782], [2.16, 6.798, 23.835], [7.089, 4.746, 22.28], [8.272, 1.489, 19.845], [-0.336, 3.257, 23.744], [7.533, 6.624, 23.925], [5.82, 10.202, 22.224], [3.851, 7.005, 19.145], [9.563, 3.455, 19.689], [1.944, 3.249, 20.286], [5.69, 0.278, 17.157], [4.628, 1.542, 21.988], [2.915, 8.641, 20.159], [3.304, 8.48, 23.345], [0.994, 3.253, 22.218], [0.617, 3.149, 18.295], [1.816, 8.508, 21.931], [0.705, 10.204, 22.301], [1.843, 3.013, 16.56], [3.356, 1.294, 23.598], [3.633, 1.804, 19.886], [1.404, 6.87, 20.213], [8.726, 8.273, 23.502], [-0.527, 6.684, 23.806], [9.104, 6.142, 18.676], [1.894, 5.046, 21.99], [2.119, 8.541, 18.18], [4.881, 1.984, 24.606], [2.89, 5.19, 19.952], [4.457, 8.412, 21.656], [7.751, 3.204, 24.306], [6.03, 6.572, 22.407], [8.009, 4.71, 20.104], [7.139, 1.114, 22.876], [1.442, 5.096, 18.401], [3.423, 5.181, 23.499], [3.966, 7.958, 17.267], [1.294, 10.072, 20.339], [0.812, 10.69, 16.5], [7.518, 0.67, 18.032], [2.58, 3.258, 23.668], [7.18, 10.44, 20.572], [5.827, 8.678, 17.543], [3.797, 9.924, 16.732], [4.652, 7.01, 23.781], [1.834, 1.39, 22.076], [0.787, 6.708, 22.236], [2.594, 1.182, 16.402], [-0.515, 1.239, 18.638], [5.112, 4.537, 24.286], [3.996, 10.29, 19.981], [5.442, 3.548, 17.562], [6.301, 6.185, 14.889], [0.707, 10.194, 18.438], [5.941, 3.051, 23.366], [8.981, 1.188, 15.961], [6.989, 6.542, 20.568], [7.156, 2.907, 20.542], [5.398, 2.2, 14.045], [2.597, 7.606, 13.183], [7.007, 4.451, 18.358], [0.264, 7.329, 16.33], [4.697, 5.313, 16.848], [9.384, 0.878, 11.098], [4.334, 5.37, 21.705], [6.758, 3.278, 15.901], [3.927, 7.189, 15.362], [9.647, 3.047, 11.659], [8.271, 5.166, 16.24], [6.455, 8.637, 13.973], [9.18, 6.114, 11.901], [1.757, 3.821, 14.308], [7.625, 8.403, 19.282], [6.539, 0.375, 15.373]]}, "run_times": ["melt and quench of 2 cells with the learned potential PET-MAD, 64 runs (163 atoms): 2,033 to 6,212 s each on 4 vCPUs (AMD EPYC, Intel Xeon).", "r²SCAN relaxation, 128 runs (163 atoms): 341 to 1,994 s each on 16 vCPUs (AMD EPYC, Intel Xeon).", "HSE06 single point, 4 runs (163 atoms): 802 to 1,280 s each on 16 vCPUs (AMD EPYC, Intel Xeon)."]}